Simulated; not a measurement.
{"formula": "Na5Tm4Si4O16F", "space_group": "I-4", "property": "electric field gradients and quadrupole couplings", "method": {"name": "r²SCAN", "program": "our DFT code", "known_error": "In our tests on 74 crystals, 83 quadrupole couplings of various elements lay typically 10% from the measured ones, and within 25% four times in five, though small ones can be far off."}, "notes": ["The gradients are for atoms at rest. Vzz is the tensor's principal value of largest size. A coupling is the size of eQVzz/h, for the isotope's tabulated quadrupole moment Q (Stone, IAEA, INDC(NDS)-0833, 2021). A site's number counts its element's sites in the structure's order.", "Any hyperfine field from the 4f moments of Tm is left out.", "The remaining notes are on the crystal's structure and ground state.", "Tm is calculated as trivalent, with its 4f electrons held in the core, so their moment and levels are left out. Its PAW file is pslibrary's, regenerated with an added f projector that was set by agreement with VASP.", "Tm's empty 4f level may really lie below the conduction band, and narrow the gap.", "The gap in r²SCAN is usually too narrow, unless a real 4f level lies inside it."], "caution": "Some of these results are doubtful; see the notes after them.", "structure": {"cell": {"a": 11.402, "c": 5.354}, "sites": [["Na", "2a", 0, 0, 0], ["Na", "8g", 0.0894, 0.3949, 0.4917], ["Tm", "8g", 0.115, 0.8187, 0.4755], ["Si", "8g", 0.1045, 0.2468, 0.9883], ["O", "8g", 0.0329, 0.205, 0.7405], ["O", "8g", 0.0489, 0.1851, 0.2347], ["O", "8g", 0.1112, 0.3886, 0.0151], ["O", "8g", 0.204, 0.7617, 0.0724], ["F", "2b", 0, 0, 0.5]], "relaxed_in": "r²SCAN", "starting_structure": "a calculated one from the Materials Project"}, "values": {"sites": {"Na1": {"Vzz_1e21_V_per_m2": -0.127, "asymmetry": 0.0, "Vzz_axis": "along c (towards a neighbouring F)", "isotope": "23Na", "quadrupole_coupling_size_MHz": 0.319, "highest_NQR_line_MHz": 0.16}, "Na2": {"Vzz_1e21_V_per_m2": -1.36, "asymmetry": 0.38, "Vzz_axis": "towards a neighbouring O", "isotope": "23Na", "quadrupole_coupling_size_MHz": 3.43, "highest_NQR_line_MHz": 1.75}, "Tm": {"Vzz_1e21_V_per_m2": null}, "Si": {"Vzz_1e21_V_per_m2": 1.38, "asymmetry": 0.31}, "O1": {"Vzz_1e21_V_per_m2": 3.88, "asymmetry": 0.32, "isotope": "17O", "quadrupole_coupling_size_MHz": 2.4, "highest_NQR_line_MHz": 0.707}, "O2": {"Vzz_1e21_V_per_m2": 4.16, "asymmetry": 0.44, "isotope": "17O", "quadrupole_coupling_size_MHz": 2.57, "highest_NQR_line_MHz": 0.745}, "O3": {"Vzz_1e21_V_per_m2": 3.32, "asymmetry": 0.65, "isotope": "17O", "quadrupole_coupling_size_MHz": 2.06, "highest_NQR_line_MHz": 0.576}, "O4": {"Vzz_1e21_V_per_m2": 3.26, "asymmetry": 0.81, "isotope": "17O", "quadrupole_coupling_size_MHz": 2.02, "highest_NQR_line_MHz": 0.551}, "F": {"Vzz_1e21_V_per_m2": -4.63, "asymmetry": 0.0}}}, "ground_state": {"method": "r²SCAN", "program": "our DFT code", "energy_above_hull_meV_per_atom": 7, "magnetic_order_without_4f_moments": "none"}, "notes_on_the_results": {"notes": ["In 10²¹ V/m², Vzz comes out as −13.3 (asymmetry 0.38) at Tm. That isn't given as a value, since the 4f electrons are frozen as a round shell, which leaves out their own gradient.", "Where the asymmetry is near 1, Vzz's sign and axis say little."]}, "run_times": {"this_property": ["Our DFT code, r²SCAN single point with electric field gradients (30 atoms, 160 k-points): 16 s on 16 vCPUs (AMD EPYC)."]}}